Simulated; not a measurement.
{"formula": "ScPO4", "space_group": "I4_1/amd", "property": "point defect", "of": {"defect": "O vacancy"}, "method": {"name": "HSE06 supercell at one k-point, with the atoms held where r²SCAN left them after a search in PBEsol, and corrected for its size", "program": "VASP 6.6.1, with our DFT code for the band gap and the permittivities, and pydefect 0.10.1 for the correction", "known_error": "Seven anion vacancies' levels were 0.5 eV from measured ones on average."}, "notes": ["Charges from +2 to −2 were calculated, in a supercell of 96 atoms whose images lie 11.0 Å apart. There, at one mean-value k-point, away from Γ, VASP relaxed nine defect structures with PBEsol, and then, with r²SCAN, the best at each charge that the defect held. A relaxation stops, often at its first step in the second functional, once it is predicted to gain under 4 meV more in the first or 8 meV in the second, and that gain is counted. One that runs out of steps may have up to 50 meV left. The size correction (after Kumagai and Oba) uses a static permittivity of 10.2 to 12.7 by axis.", "The remaining notes are on the crystal's structure and ground state.", "The gap in r²SCAN is typically 20 to 30% too narrow, by our tests."], "caution": "Some of these results are doubtful; see the notes after them.", "values": {"stable_charges": null, "transition_levels": null}, "structure": {"origin_choice": 2, "cell": {"a": 6.591, "c": 5.793}, "sites": [["Sc", "4a", 0, 0.75, 0.125], ["P", "4b", 0, 0.25, 0.375], ["O", "16h", 0, 0.0698, 0.2065]], "relaxed_in": "r²SCAN", "starting_structure": "a measured one from the Crystallography Open Database"}, "ground_state": {"method": "r²SCAN", "program": "our DFT code", "energy_above_hull_meV_per_atom": 0, "magnetic_order": "none"}, "notes_on_the_results": {"notes": ["VASP then ran HSE06 on four of the defect's structures and on the perfect cell, with the atoms held. Those are the states that were stable in r²SCAN or might become so, and the hybrid hasn't tested any other charge. The valence-band top is the perfect cell's highest level, moved by r²SCAN's step from its k-point to the true top, and the gap of 6.7 eV is HSE06's by our DFT code.", "Its levels in HSE06 aren't settled, since not every run finished soundly.", "Counting from the valence-band top, the study from r²SCAN's energies, in the same gap, has (+2/0) at 2.85 eV.", "These further numbers aren't settled. By HSE06's own states, at +2, +1 and 0, (+2/0) lies 3.01 eV above the valence-band top."]}, "run_times": {"this_property": ["Our DFT code, r²SCAN single point (12 atoms, 72 k-points): 6 s on 4 vCPUs (Intel Xeon Platinum 8375C).", "Our DFT code, HSE06 single point with band energies (12 atoms, 45 k-points, bands at 3 k-points): 20 s on 16 vCPUs (AMD EPYC).", "Our DFT code, r²SCAN single point with band energies (12 atoms, 192 k-points, bands at 4 k-points): 6 s on 4 vCPUs (AMD EPYC).", "Our DFT code, r²SCAN DFPT Γ-point phonons, permittivity and Born charges with their ground state (12 atoms, 72 k-points, further k-points of its own for the field's response): 12 s on 16 vCPUs (Intel Xeon).", "pydefect, finite-size charge corrections, 14 runs: 2 to 5 s each on 4 vCPUs, summing to 40 s.", "Its runs, timed or not, include those on the perfect crystal, and the semilocal search for the defect's structures."]}}